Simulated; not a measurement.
{"material": "amorphous SiO₂/largely crystalline HfO₂ with an oxide layer of Bi, at 3.6×10¹⁴ cations/cm²", "family": "thinner and thicker dipole layers between amorphous silica and largely crystalline hafnia", "design": {"dopant": "Bi", "codopant": null, "share": 50, "cations": 4}, "added_cations_1e14_per_cm2": {"Bi": 3.63}, "method": "Learned potentials made this structure. NEP89 quenched the two films, and PET-MAD relaxed them, and then, with every mass set to 25 u, melted the middle of the stack at 5000 K, held it at 3200 K for 4.5 ps, cooled it to 1400 K in 9 ps and then to 100 K, and relaxed it. r²SCAN at 500 eV (PAW, Γ point, dipole correction) then relaxed it for up to 12 steps, towards 0.12 eV/Å. Atoms tagged 0 stayed where the potentials put them, and those tagged 2 moved as one body. The undoped stacks' and crystalline oxides' values were calculated beforehand in the DFT code, with the same PAW files. A threshold shift is the vacuum step of a blank, which is the same stack with a layer of HfO₂, less this stack's. The blank's layer has as many cations as this one. What HSE06 adds to the blank is taken from a blank with eight. No cell was tested for whether bonds still join the silica to the hafnia.", "check_against_measurements": "At this dose the method failed its check. With La, Al and Y, mean shifts from the blank were 0.165 V off, where predicting no shift gives 0.166, though the three came out in the measured order. From the stack with no layer, which wasn't the check's zero, they were 0.05 V off. The measured values were interpolated or scaled from other doses, and the other elements and quantities are unchecked at this one. No measured shift was compared for Bi.", "limits": "There is no silicon channel, gate metal or fixed charge, and the layer was put at the interface by hand. The potentials have no explicit long-range electrostatics. PET-MAD's energies favour large dipoles more than r²SCAN's do, so it probably exaggerates differences between layers. The slab's free faces can set its gap. The melt's height is fixed by an assumed volume for each oxide, which the added thickness mostly repeats.", "note": "This is one small glass. Its step scatters from glass to glass by 0.6 to 1.2 V, depending on the layer, so only the mean of many is a prediction. A state's shares are as the DFT code divides it among the atoms, and another division would give other shares.", "zero_of_the_shifts": "The blank only adds HfO₂ to HfO₂, which should shift nothing, yet its vacuum step lies 0.21 ± 0.05 V from that of the stack with no layer, for an unknown cause. So the zero of these shifts is unsure by about that much, and those from the blank were mostly more negative than the measured ones.", "threshold_shift_of_all_cells_V": {"mean": -0.483, "standard_error": 0.069, "cells": 128, "mean_from_the_stack_with_no_layer": -0.269}, "r2SCAN": {"vacuum_step_hafnia_less_silica_eV": -0.805, "slab_gap_eV": 3.919, "highest_filled_state_shares": {"O": 0.96, "Si": 0.0, "Hf": 0.04, "Bi": 0.0}, "lowest_empty_state_shares": {"O": 0.45, "Si": 0.01, "Hf": 0.07, "Bi": 0.47}, "threshold_shift_V": -0.617, "largest_force_left_eV_per_angstrom": 0.095, "dopants": {"Bi": {"effective_coordination_number": 3.89, "oxygen_bond_angstrom": 2.229, "share_of_its_oxygens_on_Si": 0.27, "share_of_its_oxygens_on_Hf": 0.91}}, "Si_O_Si_bridges": 44, "oxygens_on_one_Si": 8, "O_O_bonds": 0}, "HSE06_on_that_structure": {"vacuum_step_hafnia_less_silica_eV": -0.921, "slab_gap_eV": 4.949}, "structure_from_the_learned_potentials": {"cell_angstrom": [10.5, 10.5, 28.0], "elements": "O Si Si Si O O O Si O O O O O O O Si O O Si Si O O Si O O Si O O Si O Si O Si O Si O O O Si O O O O O Si Si O O O Si O O O O Si O O Si O O O O O Si O Si O Si Si Si O O O O Hf O O O Hf Hf O Hf O Hf Hf O O Hf O O O O Hf O O O O Hf Hf O O O Hf O O Hf O O O O Hf O Hf Hf O O Hf Hf Hf O O O O O O O O O Hf O O Hf Hf Hf Hf O O O O Hf O O O O Bi Bi Bi O O O O O Bi O", "tags": "0001010110010101001110110111000101111000000100001001010101111010110001011212121111122222121211121222222211212221121212112122121111212212112221111111111111", "positions_angstrom": [[7.743, 0.365, 5.511], [9.655, 6.299, 8.13], [7.18, 1.645, 6.386], [8.04, 6.654, 10.892], [1.966, 5.513, 5.713], [2.859, 4.026, 9.698], [10.245, 7.582, 7.345], [2.865, 9.278, 10.146], [2.464, 0.295, 10.675], [6.762, 8.245, 5.317], [7.498, 1.3, 7.964], [10.412, 10.072, 10.466], [8.402, 5.485, 7.479], [4.592, 1.916, 14.141], [0.429, 5.288, 8.051], [10.123, 0.292, 11.921], [3.124, 0.401, 6.738], [3.268, 7.054, 7.475], [2.138, 7.296, 12.117], [3.661, 5.098, 10.647], [7.221, 5.419, 11.596], [9.973, 4.476, 5.76], [5.949, 4.916, 12.557], [5.218, 7.045, 12.158], [5.882, 6.712, 7.304], [9.786, 6.839, 13.422], [6.899, 7.668, 10.276], [7.293, 10.333, 10.066], [1.796, 0.036, 7.607], [5.55, 1.588, 6.187], [4.544, 6.226, 8.062], [1.935, 8.114, 10.752], [3.195, 3.532, 8.154], [9.127, 6.482, 9.673], [6.011, 2.094, 13.378], [0.484, 10.404, 13.214], [6.626, 3.557, 13.215], [1.057, 1.199, 8.502], [6.973, 10.341, 8.513], [4.412, 6.795, 5.177], [4.245, 4.676, 7.68], [9.366, 8.758, 5.325], [4.045, 2.17, 8.263], [5.245, 5.463, 13.965], [7.913, 9.271, 5.906], [8.308, 4.665, 6.082], [7.144, 5.593, 5.278], [2.264, 9.379, 8.653], [1.147, 5.304, 16.565], [2.872, 6.86, 5.898], [5.365, 10.351, 8.155], [4.431, 6.212, 9.683], [7.734, 9.245, 7.554], [4.441, 8.945, 10.343], [6.051, 6.814, 5.692], [0.327, 1.739, 11.267], [7.751, 3.126, 6.056], [7.06, 0.13, 11.628], [8.545, 0.352, 12.299], [3.123, 8.233, 13.01], [0.82, 7.229, 13.036], [1.903, 3.441, 7.142], [8.882, 7.284, 12.141], [0.908, 4.65, 6.619], [2.62, 5.812, 11.676], [5.651, 8.216, 11.166], [0.64, 10.018, 6.636], [0.274, 8.526, 6.145], [4.538, 0.976, 7.305], [0.993, 0.784, 10.086], [1.712, 7.989, 5.507], [6.127, 1.406, 11.899], [8.849, 5.334, 16.401], [2.145, 5.871, 21.002], [9.938, 2.303, 18.738], [10.118, 2.376, 20.795], [3.036, 2.79, 18.057], [2.146, 9.371, 21.004], [2.048, 1.168, 17.285], [4.876, 7.506, 14.139], [5.822, 4.12, 19.035], [7.312, 3.965, 17.069], [6.603, 7.717, 15.04], [3.612, 9.37, 22.402], [6.276, 0.627, 21.3], [7.391, 2.378, 21.002], [4.864, 5.876, 20.818], [6.276, 7.625, 21.3], [5.853, 2.518, 16.84], [4.907, 0.624, 22.774], [6.28, 9.334, 12.208], [7.722, 4.127, 22.819], [7.171, 9.659, 18.467], [8.496, 2.972, 15.737], [6.418, 5.84, 17.068], [7.389, 9.376, 21.005], [1.116, 9.732, 17.025], [3.612, 2.37, 22.402], [8.868, 2.375, 22.383], [10.161, 7.625, 22.749], [7.72, 0.628, 22.818], [10.117, 5.874, 20.795], [3.61, 5.87, 22.4], [4.863, 9.376, 20.819], [0.854, 7.582, 19.073], [10.434, 9.36, 18.542], [2.464, 7.62, 22.818], [6.143, 0.698, 19.215], [2.464, 4.12, 22.818], [4.907, 7.622, 22.775], [1.032, 0.62, 21.283], [8.761, 8.377, 17.709], [1.424, 5.732, 18.455], [1.032, 4.12, 21.28], [4.053, 0.594, 17.41], [2.463, 0.62, 22.823], [4.851, 2.231, 18.586], [8.868, 5.874, 22.382], [10.28, 4.14, 15.321], [1.794, 3.925, 14.511], [10.162, 4.122, 22.751], [6.659, 10.078, 16.671], [10.159, 0.625, 22.75], [4.907, 4.124, 22.776], [6.226, 7.797, 19.096], [4.864, 2.377, 20.819], [4.773, 4.352, 11.548], [4.255, 9.432, 15.006], [8.077, 7.178, 16.171], [3.316, 6.896, 15.312], [2.146, 2.369, 21.004], [5.173, 0.562, 15.724], [1.031, 7.621, 21.28], [8.867, 9.374, 22.382], [5.265, 6.051, 18.69], [7.39, 5.876, 21.003], [8.383, 3.418, 18.556], [0.748, 4.026, 19.183], [7.722, 7.625, 22.817], [6.276, 4.126, 21.301], [10.117, 9.375, 20.795], [3.379, 5.921, 18.183], [0.964, 0.695, 19.11], [6.889, 1.122, 14.399], [8.97, 1.041, 15.086], [1.874, 2.023, 13.463], [2.07, 9.082, 14.863], [8.919, 0.356, 18.56], [10.311, 2.386, 14.104], [0.361, 2.34, 16.94], [2.256, 0.897, 15.26], [9.761, 5.272, 13.792], [3.293, 4.851, 15.715], [9.407, 7.681, 14.762]]}, "structure_after_r2SCAN": {"cell_angstrom": [10.5, 10.5, 28.0], "elements": "O Si Si Si O O O Si O O O O O O O Si O O Si Si O O Si O O Si O O Si O Si O Si O Si O O O Si O O O O O Si Si O O O Si O O O O Si O O Si O O O O O Si O Si O Si Si Si O O O O Hf O O O Hf Hf O Hf O Hf Hf O O Hf O O O O Hf O O O O Hf Hf O O O Hf O O Hf O O O O Hf O Hf Hf O O Hf Hf Hf O O O O O O O O O Hf O O Hf Hf Hf Hf O O O O Hf O O O O Bi Bi Bi O O O O O Bi O", "tags": "0001010110010101001110110111000101111000000100001001010101111010110001011212121111122222121211121222222211212221121212112122121111212212112221111111111111", "positions_angstrom": [[7.743, 0.365, 5.511], [9.655, 6.299, 8.13], [7.18, 1.645, 6.386], [8.068, 6.69, 10.886], [1.966, 5.513, 5.713], [2.884, 4.028, 9.706], [10.245, 7.582, 7.345], [2.888, 9.283, 10.135], [2.483, 0.298, 10.663], [6.762, 8.245, 5.317], [7.498, 1.3, 7.964], [10.443, 10.038, 10.476], [8.402, 5.485, 7.479], [4.597, 1.965, 14.056], [0.429, 5.288, 8.051], [10.136, 0.282, 11.919], [3.124, 0.401, 6.738], [3.268, 7.054, 7.475], [2.174, 7.312, 12.108], [3.688, 5.108, 10.652], [7.263, 5.454, 11.583], [9.973, 4.476, 5.76], [6.006, 4.95, 12.55], [5.211, 7.064, 12.118], [5.882, 6.712, 7.304], [9.81, 6.887, 13.397], [6.92, 7.687, 10.259], [7.314, 10.323, 10.056], [1.796, 0.036, 7.607], [5.55, 1.588, 6.187], [4.544, 6.226, 8.062], [1.98, 8.098, 10.723], [3.195, 3.532, 8.154], [9.144, 6.491, 9.667], [6.036, 2.124, 13.327], [0.512, 10.439, 13.214], [6.672, 3.575, 13.176], [1.057, 1.199, 8.502], [6.973, 10.341, 8.513], [4.412, 6.795, 5.177], [4.245, 4.676, 7.68], [9.366, 8.758, 5.325], [4.045, 2.17, 8.263], [5.383, 5.54, 13.967], [7.913, 9.271, 5.906], [8.308, 4.665, 6.082], [7.144, 5.593, 5.278], [2.264, 9.379, 8.653], [1.133, 5.448, 16.519], [2.872, 6.86, 5.898], [5.365, 10.351, 8.155], [4.437, 6.221, 9.677], [7.734, 9.245, 7.554], [4.467, 8.964, 10.303], [6.051, 6.814, 5.692], [0.313, 1.723, 11.244], [7.751, 3.126, 6.056], [7.081, 0.127, 11.618], [8.561, 0.323, 12.296], [3.151, 8.284, 12.98], [0.848, 7.267, 13.015], [1.903, 3.441, 7.142], [8.9, 7.348, 12.124], [0.908, 4.65, 6.619], [2.65, 5.817, 11.69], [5.662, 8.229, 11.136], [0.64, 10.018, 6.636], [0.274, 8.526, 6.145], [4.538, 0.976, 7.305], [1.0, 0.765, 10.084], [1.712, 7.989, 5.507], [6.171, 1.422, 11.855], [8.828, 5.438, 16.327], [2.069, 6.058, 20.921], [9.886, 2.485, 18.664], [10.042, 2.562, 20.715], [2.997, 2.972, 17.915], [2.07, 9.558, 20.924], [2.004, 1.308, 17.214], [4.919, 7.563, 14.101], [5.768, 4.292, 18.951], [7.268, 4.11, 16.996], [6.641, 7.885, 14.977], [3.536, 9.557, 22.322], [6.2, 0.814, 21.22], [7.315, 2.565, 20.922], [4.787, 6.063, 20.737], [6.2, 7.812, 21.22], [5.795, 2.673, 16.767], [4.83, 0.811, 22.694], [6.276, 9.345, 12.192], [7.646, 4.314, 22.738], [7.136, 9.829, 18.423], [8.462, 3.047, 15.724], [6.414, 6.011, 17.01], [7.312, 9.564, 20.925], [1.079, 9.874, 16.957], [3.535, 2.556, 22.322], [8.792, 2.562, 22.302], [10.084, 7.812, 22.669], [7.644, 0.815, 22.737], [10.041, 6.061, 20.714], [3.534, 6.057, 22.319], [4.787, 9.562, 20.738], [0.82, 7.764, 19.0], [10.389, 9.531, 18.468], [2.387, 7.806, 22.738], [6.098, 0.879, 19.138], [2.388, 4.307, 22.737], [4.831, 7.808, 22.695], [0.956, 0.807, 21.202], [8.732, 8.54, 17.661], [1.387, 5.913, 18.408], [0.955, 4.307, 21.2], [3.999, 0.733, 17.377], [2.387, 0.807, 22.742], [4.799, 2.402, 18.508], [8.792, 6.061, 22.302], [10.258, 4.206, 15.3], [1.772, 3.96, 14.539], [10.086, 4.309, 22.67], [6.609, 10.217, 16.638], [10.083, 0.812, 22.67], [4.831, 4.311, 22.696], [6.18, 7.972, 19.03], [4.788, 2.564, 20.739], [4.814, 4.384, 11.552], [4.258, 9.5, 14.99], [8.068, 7.302, 16.139], [3.345, 6.952, 15.25], [2.07, 2.556, 20.924], [5.12, 0.67, 15.684], [0.955, 7.808, 21.2], [8.791, 9.562, 22.302], [5.235, 6.227, 18.614], [7.314, 6.062, 20.923], [8.338, 3.604, 18.496], [0.699, 4.204, 19.104], [7.645, 7.812, 22.736], [6.2, 4.313, 21.22], [10.04, 9.562, 20.715], [3.345, 6.086, 18.116], [0.926, 0.877, 19.033], [6.892, 1.166, 14.369], [8.959, 1.109, 15.094], [1.842, 2.096, 13.432], [2.087, 9.133, 14.831], [8.884, 0.546, 18.468], [10.266, 2.441, 14.057], [0.33, 2.5, 16.859], [2.269, 0.984, 15.209], [9.775, 5.317, 13.739], [3.247, 4.926, 15.753], [9.432, 7.726, 14.737]]}, "run_times": ["melt and quench of 2 cells with the learned potential PET-MAD, 64 runs (154 atoms): 1,754 to 5,091 s each on 4 vCPUs (AMD EPYC, Intel Xeon).", "r²SCAN relaxation, 128 runs (154 atoms): 95 to 1,143 s each on 16 vCPUs (AMD EPYC, Intel Xeon).", "HSE06 single point, 4 runs (154 atoms): 344 to 1,081 s each on 16 vCPUs (AMD EPYC, Intel Xeon)."]}